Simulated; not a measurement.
{"formula": "BaFeF4", "space_group": "Cmc2_1", "property": "the electronic and static permittivities, Born charges and optical vibrations at Γ", "method": {"name": "the dielectric response, starting from the crystal as relaxed in r²SCAN0", "program": "our DFT code", "run_in": "r²SCAN, with HSE06's ε∞", "as_run": ["A magnet's response isn't set up here in r²SCAN0, so the crystal was relaxed again in r²SCAN. Its cell is then 0.2% larger, and its gap on the k-mesh is 1.39 eV."], "in_general": "Perturbation theory gives the electronic permittivity and, except in most magnets, the Born charges. Where it can't take the ground state's functional, another stands in. Harmonic vibrations give the ions' part. Against measurements, r²SCAN's electronic permittivity was typically 5% off (HSE06's 2%), at worst 31% high or 66% low, and the top frequency 3%. Across 120 crystals, r²SCAN's static permittivity was typically 4% off below 20, and 21% above. Our DFT code gives the electrons' response and force constants. A repeat uses VASP. Our own scripts take slopes where runs give only forces or Berry phases, impose symmetry and sum rules, find the modes, and apply Gonze and Lee's formulas.", "caveats": ["Our DFT code calculated the vibrations at Γ and the Born charges in r²SCAN, from the forces and the Berry phases with atoms moved, for the relaxed crystal, in its magnetic order and averaged over that order's domains. Perturbation theory here doesn't take that functional with spin, so the electronic permittivity is HSE06's, on the same structure. In our tests HSE06's electronic permittivity was 5% below the measured one in MnO, and 7 to 25% below PBEsol+U's in four oxides."]}, "notes": ["A magnet's response isn't set up here in r²SCAN0, so the crystal was relaxed again in r²SCAN. Its cell is then 0.2% larger, and its gap on the k-mesh is 1.39 eV.", "Our DFT code calculated the vibrations at Γ and the Born charges in r²SCAN, from the forces and the Berry phases with atoms moved, for the relaxed crystal, in its magnetic order and averaged over that order's domains. Perturbation theory here doesn't take that functional with spin, so the electronic permittivity is HSE06's, on the same structure. In our tests HSE06's electronic permittivity was 5% below the measured one in MnO, and 7 to 25% below PBEsol+U's in four oxides."], "values": {"electronic_permittivity": "2.37 (in HSE06, on the structure from r²SCAN)", "static_permittivity": 10.7, "refractive_index": "1.54 (in HSE06, on the structure from r²SCAN)", "birefringence": "0.037 (in HSE06, on the structure from r²SCAN)", "lowest_optical_vibration_at_Γ_in_cm⁻¹": "59 (in r²SCAN)", "highest_vibration_at_Γ_without_the_longitudinal_shift_in_cm⁻¹": "493 (in r²SCAN)", "highest_vibration_at_Γ_with_the_longitudinal_shift_in_cm⁻¹": 531}, "structure": {"cell": {"a": 4.26, "b": 14.843, "c": 5.713}, "sites": [["Ba", "4a", 0, 0.1514, 0], ["Fe", "4a", 0, 0.4127, 0.0361], ["F", "4a", 0, 0.0834, 0.5414], ["F", "4a", 0, 0.3026, 0.2382], ["F", "4a", 0, 0.3257, 0.7633], ["F", "4a", 0, 0.4687, 0.3833]], "relaxed_in": "r²SCAN0", "starting_structure": "a measured one from the Crystallography Open Database"}, "notes_on_the_results": {"notes": ["Electronic permittivity ε∞, with the ions held: 2.42 along a, 2.31 along b and 2.38 along c, with a mean of 2.37. Well below the gap and above the vibrations, the mean gives a refractive index of 1.540, and the birefringence is 0.037.", "Born charges in e, as means over directions: Ba +2.70 (principal values +2.38, +2.81 and +2.90), Fe +2.24, F1 −1.21 (principal values −1.81, −1.02 and −0.81), F2 −1.27 (principal values −1.45, −1.24 and −1.12), F3 −1.27 (principal values −1.52, −1.20 and −1.08), F4 −1.18 (principal values −1.68, −0.98 and −0.89). For a shift and a field along c they are +2.71, +2.21, −0.99, −1.25, −1.46 and −1.23.", "Static permittivity, with the ions free and the cell held: 8.14 along a, 13.6 along b and 10.2 along c, with a mean of 10.7. Of the 8.28 that the ions add to the mean, 2.17 comes from the vibration at 59 cm⁻¹ (kinetic energy 65% Ba and 26% F), 1.24 from that at 209 cm⁻¹ (71% F and 24% Fe) and 0.81 from that at 86 cm⁻¹ (50% F, 30% Ba and 20% Fe). The polar vibrations' mean frequency, weighted by what each adds and taken over inverse squares, is 92 cm⁻¹.", "Optical vibrations at Γ, without the longitudinal shift, run from 59 to 493 cm⁻¹, and number 33. The lowest one's kinetic energy is 65% Ba and 26% F, and the highest one's 91% F. With the field that a long polar wave brings, the highest frequency in any direction is 531 cm⁻¹, and that vibration's kinetic energy is 73% F and 26% Fe.", "For comparison, the crystal was relaxed again and calculated wholly in PBEsol, with a U of 3.5 eV on Fe. Its volume there is 0.2% smaller. That gives a mean electronic permittivity of 2.61 and a static one of 11.6, with the lowest vibration at 57 cm⁻¹."]}, "run_times": {"this_calculation": ["Our DFT code, r²SCAN single point (24 atoms, 24 k-points, spin-polarised): 24 s on 4 vCPUs (AMD EPYC).", "Our DFT code, r²SCAN single point (24 atoms, 120 k-points, spin-polarised): 32 s on 16 vCPUs (AMD EPYC).", "Our DFT code, r²SCAN relaxation (24 atoms, 24 k-points, spin-polarised, 5 steps): 13 s on 16 vCPUs (AMD EPYC).", "Our DFT code, r²SCAN single point with band energies, 2 runs (24 atoms, 120 k-points, spin-polarised): 39 s (bands at 24 k-points) and 64 s (bands at 86 k-points) on 16 vCPUs (AMD EPYC).", "Our DFT code, r²SCAN finite-difference Γ-point phonons with their ground state (24 atoms, 60 k-points, spin-polarised): 44 min on 16 vCPUs (AMD EPYC).", "Our DFT code, r²SCAN single point with Berry-phase polarisation, 37 runs (24 atoms, 175 k-points, spin-polarised): 2.8 to 7.9 min each on 16 vCPUs, summing to 2.9 h.", "Our DFT code, HSE06 single point (24 atoms, 24 k-points, spin-polarised): 89 s on 16 vCPUs (AMD EPYC).", "Our DFT code, HSE06 DFPT permittivity and Born charges with their ground state (24 atoms, 24 k-points, spin-polarised): 23 min on 32 vCPUs (AMD EPYC).", "Our DFT code, PBEsol+U single point, 4 runs (24 atoms, spin-polarised): from 10 s (18 k-points, light settings) to 21 s (24 k-points) on 4 vCPUs (AMD EPYC), summing to 55 s.", "Our DFT code, PBEsol+U single point (24 atoms, 120 k-points, spin-polarised): 15 s on 16 vCPUs (AMD EPYC).", "Our DFT code, PBEsol+U search for the lowest filling of the orbitals, 2 runs (24 atoms, 8 k-points, spin-polarised, light settings): 9 to 30 s each on 4 vCPUs (AMD EPYC).", "Our DFT code, PBEsol+U relaxation (24 atoms, 24 k-points, spin-polarised, 9 steps): 21 s on 16 vCPUs (Intel Xeon).", "Our DFT code, PBEsol+U single point with band energies, 2 runs (24 atoms, 120 k-points, spin-polarised): 31 s (bands at 19 k-points) and 63 s (bands at 85 k-points) on 16 vCPUs (AMD EPYC).", "Our DFT code, PBEsol+U DFPT Γ-point phonons, permittivity and Born charges with their ground state (24 atoms, 24 k-points, spin-polarised): 48 min on 16 vCPUs (AMD EPYC).", "Together these used 84 vCPU-hours."]}}